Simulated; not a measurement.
{"film": "Ir", "face": "Ir(100)", "precursor": "Ir(MeCp)(chd)", "co_reactants": ["O3", "H2"], "abbreviations": {"MeCpH": "1-methylcyclopentadiene, C6H8", "MeCp": "methylcyclopentadienyl, C6H7", "chd": "1,3-cyclohexadiene, C6H8", "C6H6": "benzene, C6H6"}, "about": "A calculated cycle of thermal atomic layer deposition (ALD), in growth on one face of the film itself, so it says nothing of nucleation on another material. Its values are calculated, and use a measurement only where they say so. The precursor and the process may never have been tried, and volatility wasn't calculated. * marks an adsorbed species, (g) a gas and (s) a solid. Formulas show which atoms are joined, and no multiple bonds.", "caveat": "In rev-vdW-DF2's tests of this slab with Cl, CO and an adatom, a finer k-mesh than the energies' moved an energy of adsorption by up to 0.009 eV (0.5%), a wider cell (where the site was the same) by 0.02 eV (0.9%), and more held layers by 0.06 eV (3.3%), where the percentages are of those energies' mean size. This face is as it was cut. A real clean Ir(100) takes on a denser, nearly hexagonal top layer, which many adsorbates undo, and which wasn't calculated.", "series": ["Thermal ALD on Ir(100) with O3 and then H2, in which the metal's precursor changes", "Thermal ALD on Ir(100) from Ir(MeCp)(chd), in which the co-reactant changes", "Thermal ALD from Ir(MeCp)(chd) and O3 and then H2, in which the film or its face changes"], "conditions": "Ir(MeCp)(chd) at 10 Pa for 2 s, then O3 at 100 Pa for 10 s, then H2 at 100 Pa for 10 s, each followed by 5 s in vacuum.", "method": {"slab": "The slab was cut from the crystal at rev-vdW-DF2's lattice (a = 3.859 Å), and is 7.7 Å thick, with its lowest 60% of atoms held. In rev-vdW-DF2 its surface energy is 22% above that of the lowest face that was tried, (111).", "dft": "Plane-wave PAW DFT in our DFT code. Each adsorbed fragment and each step was calculated alone on a slab about 11 to 14 Å wide. Learned potentials proposed poses and paths, and rev-vdW-DF2 gave the structures and the adsorbates' harmonic vibrations. r²SCAN+rVV10, optB88-vdW and RPBE are single points on those. optB88-vdW is close kin to rev-vdW-DF2, so their agreement shows little. RPBE has no dispersion, and can leave a molecule unbound on those structures, which acts as a false barrier to its landing, so its kinetics means little for bulky precursors.", "network": "The steps were listed by rule: the loss of each ligand, the scissions of small fragments, chosen transfers of H and of ligands, and the ways to volatile products. A step outside that list may be faster. A metal complex or silane that any of our cycles doses is taken only in the pose in which it lands, even where a step makes it on the face. Some have a form that is lower by 0.2 to about 2 eV, so such a step can be far too slow. A larger ligand breaks down only by the one or two routes that a rough search with the learned potential PET-MAD found easiest, and takes H in one order. That choice matters: for one Ru precursor, adding other cycles' carbon fragments cut the growth 7 to 600 times, and the precursor's own deposition thousands of times.", "rates": "Harmonic transition-state theory, on the adsorbates' own modes less a saddle's lowest, with those under 50 cm⁻¹ raised to that, and ideal gases with their full entropy. There's no tunnelling, and equivalent paths count once. Diffusion and a molecule's landing in its adsorbed state are assumed to have no barrier. An atom joins or leaves a solid, with no barrier, as a bare adatom. On a flat face a lone one usually lies well above the solid, so the last ligand may leave more easily at a real step or island. A metal atom can also do so with one of the face's O, as at a kink, and in a further run with one halogen. Either can give etching, which may or may not be real. Where DFT's layers of a compound film's own elements, or of Al or Zn, gather into islands, atoms also pass straight between those and the solids, which can speed etching as well as growth, though a step's values are a lone adatom's. Other atoms first have to leave theirs.", "simulation": "Our own mean-field rate equations, with 15 sites a nm² and nothing fitted to measurements, ran from the clean face for up to 100 cycles. Residues can go on building up for thousands, so even a growth that isn't marked as still changing may later fall, or stop. By-products never return, one with a metal, Si or B but no C or H leaves no faster than its vapour pressure in that functional allows (where it isn't also a reactant, and the calculated solids and 100 Pa of O2 can make it up; RPBE's is often many powers of ten above the others', and can give false etching), and the face keeps its structure. In a cycle, residues stay on top and block the face, and a solid that their chemical potentials favour is only noted. The precursor was also run by itself, on the steps that all its cycles on this face share, and once more with its metal's carbides, nitrides, oxides and phosphides free to grow and one atomic layer of the film within reach. Any carbon of its own can also become graphite, with no barrier, in a third such run, and in no other. In those three its own O, and its N except on a nitride, are crowded as its other fragments are. No other solid has a surface of its own, so the model can miss the growth of an oxide that ends a real window. The cycles ended sooner only where they repeated exactly, or were very slow to integrate. Any others are marked as still changing if their deposit varied by over 5% plus 0.005 atoms a nm² in the last 30, unless they swing. A swing's mean can depend on the time steps. Bare foreign adatoms that are under 1e-20 a site name no solid, unless the face also holds islands of them, or bare carbon chains.", "crowding": "A fragment's binding weakens as in DFT's layers of it, or of one with the same two or more atoms other than H, and steeply beyond the densest, which a small cell can make too sharp for a large ligand. Any other, and NH3, is raised by the layer's spreading pressure times its van der Waals footprint, and if it's volatile by at most its binding. Any attraction in DFT's layers is left out, unless single atoms gather into islands. A gas with a calculated vapour pressure counts as volatile above 1e-4 Pa, a sharp switch that can itself start or stop the growth. Only this cycle's own layers lend their curves, so another cycle on this face may crowd the same fragment differently. A molecule that may lie on top of the layer takes almost no room, so one that evaporates slowly can pile up past a layer. A metal complex's saddle is raised as its reactants are, and any other by the mean of its two sides. There are no hydrogen bonds between unlike species, so NH3 and H2O are hindered too much. In 5678 of our rev-vdW-DF2 calculations of a fragment or a saddle in a layer of another, made after this rule was chosen, the mean rise was 0.52 eV, and 0.80 eV by this rule, whose mean error was 0.50 eV (77% of the rises' mean size). 40% of those layers were of O, CO, Cl or F, and 75% on pure metals. A full layer can jam, since a step's products need their whole size in it, which can give a false lack of growth. Growth can be very sensitive to those sizes: making one residue 7% smaller cut one cycle's a hundredfold, and giving fragments that differ only in H their own sizes, in place of one, moved some onsets by over 200 K, in several functionals alike. The model also assumes that H crowds only H, that bare metal atoms crowd only each other, that a co-reactant's own O, N, halogen, Si, B, Al or Zn species crowd only each other (but for O beside a halide or oxide precursor), and that all the rest crowd each other. In DFT's layers those groups do crowd each other. The assumption stands in for a real layer's defects and for reactions on top of it, so the groups' amounts can add up to more than a real face holds. One further run has a single group. Where a layer was calculated in two cells, and its lone fragment binds more strongly in the wider one than in the narrower, that gain is left out, as is any smaller repulsion."}, "checks_against_measurements": ["This model missed our pass mark against published processes (70% of each outcome right, and temperatures within 50 K, better than guessing their median and 75% in order). So did an earlier version, whose cases guided its changes. It ran at its own doses, on flat faces, and is fitted to no case, but wasn't built blind to any. Growth counted, self-limited or not, at any temperature that the paper tried, unless one foreign solid stayed favoured. The figures are rev-vdW-DF2's. Its new cases are too few for a pass. Of 6 processes that grew the metal, it grew it in 3, but all of those are just old cases with one more dose. In 6 that grew an oxide or a nitride, it grew no metal, but nothing else either. For 7 precursors, its temperatures of decomposition were a mean 219 K from the published ones (42% of the absolute temperature; +162 K with its sign), or 120 K (23%; +40 K) if their carbon can become graphite, against 85 K for guessing their median. Many of the published ones are only upper bounds, and one is disputed. On the old cases, which are no test of the changes, it grew the metal in 19 of the 24 that did (RPBE in 4, and rev-vdW-DF2 in 2 if every adsorbate crowds every other), and wrongly in 3 of the 11 that didn't. It was off by 78 K (16%; +58 K) in 18 lowest reported temperatures of growth, against 47 K for guessing, and by 267 K (50%; +255 K) in 8 of decomposition, or 126 K (24%; +37 K) with graphite, against 86 K. Temperatures outside 50 to 650 °C count as those ends, and without graphite 9 of the 15 precursors didn't decompose below 650 °C. Most of the processes that grew the metal burn the ligands of Ru, Rh or Ir, and none confirms the model's growth from a chloride, or of a silicide or an aluminide.", "The model also missed our pass mark on published processes for Co, Cu, Ni, Pt, W and four nitrides, with no silicide or aluminide among them. They were listed beforehand, but the model was then changed after runs on closely related cycles, and a few weren't calculated. In rev-vdW-DF2 it grew the metal in 13 of 15 that did (7 if every adsorbate crowds every other, and 4 in RPBE), though two of those were only a Cu precursor's own decomposition. The count stayed at 13 until more of nitrogen's steps were added, which made it 14, but that came after these results had been seen, so the gain is no test. It grew the metal in just 2 of 12 more that had been set aside as poorer tests. It grew a conducting nitride in 2 of 10 that did, and only from 450 °C. Of 28 that gave an oxide, another nitride or nothing, it wrongly grew the conductor in 11 (4 with that crowding), and nothing in 14. With O₂ or O₃ as the only co-reactant, all 12 processes of Co, Cu, Ni and W really gave oxides, but it gave the metal in 7. It was off by a mean 122 K (23% of the absolute temperature; +89 K with its sign) in 11 lowest reported temperatures of growth, most of all on the nitrides, against 79 K for guessing their median. In 11 temperatures of decomposition, many only bounds and none on Cu or Ni, it was off by 264 K (51%; +264 K), or 135 K (26%; +84 K) with graphite, against 66 K. Those figures count as 650 °C the 2 that didn't grow below that, and the 7 that didn't decompose (1 with graphite).", "Against the tabulated enthalpies of 26 whole reactions of 12 precursors (halides, carbonyls and RuO₄), for each molecule of precursor, the mean absolute error was 1.57 eV (47% of the mean size) in rev-vdW-DF2, 1.59 (47%) in r²SCAN+rVV10, 1.94 (57%) in optB88-vdW and 1.76 (52%) in RPBE. Every one was too far uphill in every method, so the methods' spread doesn't show this error. VASP repeated three of them in all but RPBE, and was a further 0.05 to 0.36 eV uphill (2% to 13% of the error). In rev-vdW-DF2, 93 differences between them of over 0.3 eV (5.1 on average) were 15% off, and 95% had the right sign. So rev-vdW-DF2 missed our pass mark (0.5 eV and 15%). For 3 that burn two precursors' ligands, the mean absolute error was 5.53 eV (8.9% of the mean size) in rev-vdW-DF2, 4.46 (7.1%) in r²SCAN+rVV10, 5.67 (9.1%) in optB88-vdW and 4.88 (7.8%) in RPBE. So rev-vdW-DF2 missed our pass mark (the same).", "Against 15 barriers of small molecules on Ru, Rh, Ir and NiAl, derived from measurements (three are those of functionals that match molecular beams, one of them RPBE), the mean absolute error was 0.41 eV (46% of the mean size) in rev-vdW-DF2, 0.50 (55%) in r²SCAN+rVV10, 0.35 (39%) in optB88-vdW and 0.16 (18%) in RPBE. On average rev-vdW-DF2 put the 7 from the gas 0.56 eV (77%) too low, the 5 splittings on the surface 0.29 eV (31%) too low and the 3 recombinations 0.28 eV (22%) too high. In rev-vdW-DF2, 29 differences between them of over 0.2 eV (0.87 on average) were 58% off, and 86% had the right sign. So rev-vdW-DF2 missed our pass mark (0.2 eV and 25%, with differences under 50% off and 85% right in sign). RPBE met it. Trends between faces are barely tested. No measured case had a halogen, a precursor or a large ligand, or was on Mo or a silicide.", "Against 9 binding energies of H, O and small molecules on Ru, Rh and Ir, derived from measurements, the mean absolute error was 0.33 eV (29% of the mean size) in rev-vdW-DF2, 0.49 (43%) in r²SCAN+rVV10, 0.33 (29%) in optB88-vdW and 0.29 (25%) in RPBE. In rev-vdW-DF2, all of them were too strong. RPBE's error is mostly that of NH₃ and two alkanes, which it binds too weakly or not at all. In rev-vdW-DF2, 7 differences between them of over 0.2 eV (0.61 on average) were 25% off, and 100% had the right sign. So rev-vdW-DF2 missed our pass mark (0.2 eV and 25%, with differences under 50% off and 85% right in sign). Trends between faces are barely tested. No measured case had a halogen, a precursor or a large ligand, or was on Mo or a compound."], "this_network": {"fragments": 141, "steps": {"with a saddle": 229, "with no saddle on their lowest proposed path": 1, "with an estimated top": 4, "dropped, since a fragment of theirs falls apart by itself": 2, "left out for want of a value": 2}, "layers": 13, "left_out": ["Ir(MeCp)(chd)* → Ir(MeCp)* + chd*", "C2H5* → CH3* + CH2*"]}, "how_steps_are_given": "Each functional's list is the reaction energy and the barrier (electronic, in eV), and log10 of the rate constant per second at 200, 300 and 400 °C. All are for the bare face, and count from reactants that lie apart, so crowding changes them. A rate is the constant times each reactant's coverage, and a landing's is for one site at its dose's pressure. The bonds and the prefactor are rev-vdW-DF2's, and the prefactor goes with the electronic barrier at 300 °C. The lists of fastest steps rank only scissions, chosen transfers and desorption, and not additions or most other reverse steps, which may be faster.", "cycle": {"simulation": "rev-vdW-DF2's at 250 °C", "outcome": "self-limited growth", "its last cycle's balance for each Ir atom, to two figures, without traces but with side reactions, which an endless supply of gas can make huge": "Ir(MeCp)(chd)(g) + 8.5e+06 O3(g) + 3 H2(g) → Ir(s) + 0.051 cyclo[C(CH2)CHCHCHCH](g) + C6H6(g) + 5.7 CO2(g) + 1.3e+07 O2(g) + 7.4 H2O(g)", "doubt": "For its gases to leave at 250 °C, the model's crowding has to weaken their binding: C6H6's by at least 1.2 eV. On a real face they may stay, or react in another way.", "route": "One closed route along that cycle's net flows, for one unit of Ir. Others run beside it, so its net reaction needn't be the balance. On balance this route takes up no H2.", "net": {"reaction": "Ir(MeCp)(chd)(g) + 33/2 O3(g) → Ir(s) + C6H6(g) + 6 CO2(g) + 33/2 O2(g) + 9/2 H2O(g)", "electronic energy, and free energy at 200, 300 and 400 °C with each gas at 1 bar, in eV": {"rev-vdW-DF2": [-56.99, -64.03, -65.56, -67.04], "r²SCAN+rVV10": [-64.75, -71.79, -73.32, -74.8], "optB88-vdW": [-57.93, -64.98, -66.5, -67.99], "RPBE": [-59.28, -66.33, -67.85, -69.34]}, "agreement": "The functionals agree on the sign at 300 °C, where they differ by up to 7.76 eV, or 11% of its mean size.", "by_other_methods": {"about": "Enthalpy at 298 K, partly from measurement. The gases and the solid's free atoms are in each method, in Gaussians, with rev-vdW-DF2's vibrations. The atoms condense by their elements' measured enthalpies of sublimation (CRC Handbook, 2000), and a compound forms from its elements in rev-vdW-DF2. It has no spin–orbit coupling, whose lowering of a heavy atom would put deposition further downhill. No rate or simulation uses it. Against the tabulated enthalpies of 12 reductions of gaseous halides and oxides by H₂, the mean absolute error was 0.46 eV (20% of the mean size) in ωB97M-V, 0.55 (23%) in ωB97M(2) and 0.35 (15%) in CCSD(T). So ωB97M-V missed our pass mark (0.5 eV and 15%). On the 26 reactions by which the slabs' methods were checked, the mean absolute error was 0.72 eV (21% of the mean size) in ωB97M-V, 0.85 (25%) in ωB97M(2) and 0.32 (9.4%) in CCSD(T). On the 3 that burn ligands, the mean absolute error was 1.68 eV (2.7% of the mean size) in ωB97M-V, 1.68 (2.7%) in ωB97M(2) and 0.32 (2.1%) in CCSD(T) (on the 1 that gave a value). No scored case had Rh or Ir.", "enthalpy_at_25_°C_eV": {"CCSD(T)": -62.55, "ωB97M-V": -67.65, "ωB97M(2)": -66.29}}}, "doses": [{"dose": "Ir(MeCp)(chd)", "sum": "Ir(MeCp)(chd)(g) → Ir(cyclo[C(CH2)CHCHCHCH])* + C6H6(g) + 3/2 H2(g)", "steps": [{"step": "Ir(MeCp)(chd)(g) → Ir(MeCp)(chd)*", "rev-vdW-DF2": [-4.62, 0.0, 3.6, 3.6, 3.6], "r²SCAN+rVV10": [-5.21, 0.0, 3.6, 3.6, 3.6], "optB88-vdW": [-4.53, 0.0, 3.6, 3.6, 3.6], "RPBE": [-1.92, 0.0, 3.6, 3.6, 3.6]}, {"step": "Ir(MeCp)(chd)* → Ir(cyclo[CH2CHCHCHCHCH])(MeCp)* + H*", "note": "Its top is the highest of several saddles.", "rev-vdW-DF2": [-1.23, 0.22, 11.9, 12.0, 12.0], "r²SCAN+rVV10": [-1.51, 0.04, 13.0, 13.1, 13.1], "optB88-vdW": [-1.07, 0.42, 9.8, 10.2, 10.5], "RPBE": [-0.51, 0.82, 5.6, 6.7, 7.5], "bonds_at_the_saddle": "C–H 1.34 Å", "log10_prefactor": 13.9}, {"step": "Ir(cyclo[CH2CHCHCHCHCH])(MeCp)* → Ir(MeCp)* + cyclo[CH2CHCHCHCHCH]*", "rev-vdW-DF2": [-0.87, 0.41, 8.2, 9.0, 9.6], "r²SCAN+rVV10": [-0.87, 0.44, 7.9, 8.7, 9.3], "optB88-vdW": [-1.0, 0.37, 8.6, 9.3, 9.8], "RPBE": [-1.75, 0.37, 8.6, 9.3, 9.8], "bonds_at_the_saddle": "Ir–C 3.31 Å", "log10_prefactor": 12.6}, {"step": "Ir(MeCp)* → Ir(cyclo[C(CH2)CHCHCHCH])* + H*", "rev-vdW-DF2": [-0.53, 0.58, 6.7, 7.5, 8.0], "r²SCAN+rVV10": [-0.66, 0.55, 7.0, 7.7, 8.2], "optB88-vdW": [-0.38, 0.75, 4.9, 6.0, 6.8], "RPBE": [0.29, 1.29, -0.9, 1.2, 2.7], "bonds_at_the_saddle": "C–H 1.41 Å", "log10_prefactor": 12.6}, {"step": "cyclo[CH2CHCHCHCHCH]* → C6H6* + H*", "rev-vdW-DF2": [-0.67, 0.59, 7.9, 8.9, 9.6], "r²SCAN+rVV10": [-0.79, 0.56, 8.3, 9.2, 9.8], "optB88-vdW": [-0.61, 0.67, 7.1, 8.2, 9.0], "RPBE": [-0.57, 0.66, 7.2, 8.3, 9.0], "bonds_at_the_saddle": "C–H 1.33 Å", "log10_prefactor": 14.1}, {"step": "C6H6* → C6H6(g)", "rev-vdW-DF2": [3.11, 3.11, -15.5, -9.8, -5.8], "r²SCAN+rVV10": [3.58, 3.58, -20.5, -13.9, -9.3], "optB88-vdW": [2.9, 2.9, -13.3, -8.0, -4.3], "RPBE": [1.42, 1.42, 2.5, 5.0, 6.8], "log10_prefactor": 17.5}, {"step": "2 H* → H2*, with no saddle by assumption", "times": "3/2", "note": "Many starts of H2* fell apart as they relaxed on the learned potential PET-MAD, so the simulation lets it split and rejoin with no saddle, beside any path that has one. DFT didn't test that.", "reaction_energy_eV": {"rev-vdW-DF2": 1.24, "r²SCAN+rVV10": 1.51, "optB88-vdW": 1.13, "RPBE": 1.04}}, {"step": "H2* → H2(g)", "times": "3/2", "rev-vdW-DF2": [0.05, 0.05, 11.7, 11.6, 11.6], "r²SCAN+rVV10": [0.07, 0.07, 11.5, 11.5, 11.4], "optB88-vdW": [0.06, 0.06, 11.5, 11.5, 11.5], "RPBE": [-0.03, 0.0, 12.6, 12.3, 12.2], "log10_prefactor": 12.1}]}, {"dose": "O3", "sum": "Ir(cyclo[C(CH2)CHCHCHCH])* + 33/2 O3(g) → Ir(s) + 6 CO2(g) + 33/2 O2(g) + 3 H2O(g) + 3/2 O*", "steps": [{"step": "Ir(cyclo[C(CH2)CHCHCHCH])* → Ir* + cyclo[C(CH2)CHCHCHCH]*", "rev-vdW-DF2": [0.02, 1.48, -2.6, 0.2, 2.2], "r²SCAN+rVV10": [0.04, 1.49, -2.7, 0.1, 2.1], "optB88-vdW": [-0.03, 1.45, -2.2, 0.5, 2.4], "RPBE": [0.0, 1.56, -3.5, -0.5, 1.5], "bonds_at_the_saddle": "Ir–C 2.76 Å", "log10_prefactor": 13.2}, {"step": "O3(g) → O2* + O*", "times": "33/2", "note": "No minimum was found for O3*, whose pieces stand for it.", "rev-vdW-DF2": [-5.43, 0.0, 5.1, 5.0, 5.0], "r²SCAN+rVV10": [-5.93, 0.0, 5.1, 5.0, 5.0], "optB88-vdW": [-5.52, 0.0, 5.1, 5.0, 5.0], "RPBE": [-4.49, 0.0, 5.1, 5.0, 5.0]}, {"step": "O2* → O2(g)", "times": "33/2", "rev-vdW-DF2": [2.0, 2.0, -4.0, -0.4, 2.1], "r²SCAN+rVV10": [1.94, 1.94, -3.5, 0.0, 2.5], "optB88-vdW": [2.02, 2.02, -4.3, -0.6, 1.9], "RPBE": [1.32, 1.32, 3.2, 5.5, 7.1], "log10_prefactor": 17.1}, {"step": "Ir* → Ir(s)", "reaction_energy_eV": {"rev-vdW-DF2": -0.85, "r²SCAN+rVV10": -0.91, "optB88-vdW": -0.74, "RPBE": -0.7}}, {"step": "cyclo[C(CH2)CHCHCHCH]* + O* → cyclo[C(CH2O)CHCHCHCH]*", "rev-vdW-DF2": [0.23, 1.1, 1.2, 3.3, 4.7], "r²SCAN+rVV10": [0.23, 1.27, -0.5, 1.8, 3.5], "optB88-vdW": [0.26, 1.04, 1.9, 3.8, 5.1], "RPBE": [0.31, 1.09, 1.4, 3.4, 4.8], "bonds_at_the_saddle": "O–C 2.19 Å", "log10_prefactor": 13.0}, {"step": "cyclo[C(CH2O)CHCHCHCH]* → cyclo[C(CHO)CHCHCHCH]* + H*", "rev-vdW-DF2": [-0.05, 0.7, 7.6, 8.6, 9.3], "r²SCAN+rVV10": [-0.11, 0.76, 7.0, 8.1, 8.9], "optB88-vdW": [0.01, 0.74, 7.1, 8.2, 9.0], "RPBE": [-0.07, 0.68, 7.8, 8.8, 9.5], "bonds_at_the_saddle": "C–H 1.57 Å", "log10_prefactor": 14.7}, {"step": "cyclo[C(CHO)CHCHCHCH]* → cyclo[C(CO)CHCHCHCH]* + H*", "rev-vdW-DF2": [-0.18, 0.66, 7.3, 8.3, 9.0], "r²SCAN+rVV10": [-0.2, 0.65, 7.4, 8.4, 9.0], "optB88-vdW": [-0.16, 0.76, 6.2, 7.4, 8.2], "RPBE": [-0.36, 0.72, 6.6, 7.7, 8.5], "bonds_at_the_saddle": "C–H 1.45 Å", "log10_prefactor": 14.1}, {"step": "cyclo[C(CO)CHCHCHCH]* → cyclo[CCHCHCHCH]* + CO*", "rev-vdW-DF2": [-0.5, 0.68, 6.6, 7.8, 8.7], "r²SCAN+rVV10": [-0.61, 0.66, 6.8, 8.0, 8.9], "optB88-vdW": [-0.53, 0.67, 6.7, 7.9, 8.8], "RPBE": [-0.59, 0.65, 6.9, 8.1, 8.9], "bonds_at_the_saddle": "C–C 1.97 Å", "log10_prefactor": 13.8}, {"step": "cyclo[CCHCHCHCH]* → cyclo[CCCHCHCH]* + H*", "rev-vdW-DF2": [-0.08, 0.54, 8.5, 9.3, 9.9], "r²SCAN+rVV10": [-0.18, 0.5, 8.9, 9.7, 10.2], "optB88-vdW": [-0.03, 0.6, 7.8, 8.8, 9.4], "RPBE": [-0.08, 0.54, 8.4, 9.3, 9.9], "bonds_at_the_saddle": "C–H 1.51 Å", "log10_prefactor": 14.1}, {"step": "cyclo[CCCHCHCH]* → CCHCHCHC*", "rev-vdW-DF2": [-0.36, 0.94, 4.6, 6.3, 7.5], "r²SCAN+rVV10": [-0.5, 1.04, 3.5, 5.4, 6.8], "optB88-vdW": [-0.32, 0.83, 5.8, 7.3, 8.3], "RPBE": [-0.27, 0.72, 6.9, 8.2, 9.1], "bonds_at_the_saddle": "C–C 2.06 Å", "log10_prefactor": 14.5}, {"step": "CCHCHCHC* + O* → CCHCHCHCO*", "rev-vdW-DF2": [0.07, 0.72, 5.4, 6.8, 7.7], "r²SCAN+rVV10": [0.24, 0.91, 3.5, 5.2, 6.4], "optB88-vdW": [0.09, 0.67, 6.0, 7.3, 8.1], "RPBE": [-0.14, 0.57, 7.1, 8.1, 8.9], "bonds_at_the_saddle": "C–O 1.99 Å", "log10_prefactor": 13.1}, {"step": "CCHCHCHCO* → CHCHCHC* + CO*", "rev-vdW-DF2": [-1.02, 0.25, 10.4, 10.9, 11.2], "r²SCAN+rVV10": [-1.19, 0.16, 11.4, 11.7, 11.9], "optB88-vdW": [-1.02, 0.27, 10.2, 10.7, 11.1], "RPBE": [-1.16, 0.19, 11.0, 11.3, 11.6], "bonds_at_the_saddle": "C–C 1.71 Å", "log10_prefactor": 13.1}, {"step": "CHCHCHC* → CCHCHC* + H*", "rev-vdW-DF2": [-0.2, 0.56, 8.5, 9.4, 10.0], "r²SCAN+rVV10": [-0.32, 0.51, 9.0, 9.8, 10.4], "optB88-vdW": [-0.15, 0.61, 8.0, 8.9, 9.6], "RPBE": [-0.16, 0.59, 8.1, 9.1, 9.7], "bonds_at_the_saddle": "C–H 1.42 Å", "log10_prefactor": 14.3}, {"step": "CCHCHC* + O* → CCHCHCO*", "rev-vdW-DF2": [-0.09, 1.01, 1.8, 3.6, 4.9], "r²SCAN+rVV10": [0.03, 1.08, 1.0, 3.0, 4.4], "optB88-vdW": [-0.21, 0.92, 2.7, 4.4, 5.6], "RPBE": [-0.31, 1.05, 1.4, 3.3, 4.7], "bonds_at_the_saddle": "C–O 2.13 Å", "log10_prefactor": 12.5}, {"step": "CCHCHCO* → CHCHC* + CO*", "rev-vdW-DF2": [-0.69, 0.79, 5.3, 6.8, 7.8], "r²SCAN+rVV10": [-0.83, 0.75, 5.7, 7.1, 8.0], "optB88-vdW": [-0.7, 0.82, 5.0, 6.5, 7.5], "RPBE": [-0.8, 0.77, 5.5, 6.9, 7.9], "bonds_at_the_saddle": "C–C 1.65 Å", "log10_prefactor": 13.7}, {"step": "CHCHC* + O* → CHCHCO*", "rev-vdW-DF2": [-0.12, 0.76, 4.9, 6.2, 7.2], "r²SCAN+rVV10": [-0.05, 0.88, 3.6, 5.2, 6.3], "optB88-vdW": [-0.09, 0.78, 4.6, 6.0, 7.0], "RPBE": [-0.29, 0.82, 4.2, 5.7, 6.8], "bonds_at_the_saddle": "C–O 2.00 Å", "log10_prefactor": 12.9}, {"step": "CHCHCO* → C2H2* + CO*", "rev-vdW-DF2": [-1.49, 0.05, 12.3, 12.4, 12.5], "r²SCAN+rVV10": [-1.59, 0.04, 12.5, 12.6, 12.6], "optB88-vdW": [-1.53, 0.07, 12.2, 12.3, 12.3], "RPBE": [-1.63, 0.05, 12.3, 12.4, 12.5], "bonds_at_the_saddle": "C–C 1.70 Å", "log10_prefactor": 12.9}, {"step": "C2H2* + O* → CHCHO*", "rev-vdW-DF2": [0.42, 1.32, -1.3, 1.1, 2.9], "r²SCAN+rVV10": [0.38, 1.36, -1.8, 0.8, 2.6], "optB88-vdW": [0.41, 1.33, -1.4, 1.1, 2.8], "RPBE": [0.44, 1.35, -1.7, 0.8, 2.6], "bonds_at_the_saddle": "C–O 1.91 Å", "log10_prefactor": 12.7}, {"step": "CHCHO* → HCO* + CH*", "rev-vdW-DF2": [-0.62, 1.0, 3.1, 4.8, 6.1], "r²SCAN+rVV10": [-0.67, 1.11, 1.9, 3.9, 5.3], "optB88-vdW": [-0.52, 1.01, 3.0, 4.8, 6.1], "RPBE": [-0.6, 0.88, 4.4, 5.9, 7.0], "bonds_at_the_saddle": "C–C 1.88 Å", "log10_prefactor": 13.7}, {"step": "CO* + O* → CO2*", "times": "4", "rev-vdW-DF2": [0.86, 0.95, 2.3, 4.0, 5.2], "r²SCAN+rVV10": [0.84, 1.04, 1.4, 3.3, 4.6], "optB88-vdW": [0.95, 1.0, 1.4, 3.2, 4.5], "RPBE": [1.14, 1.14, -0.6, 1.6, 3.1], "bonds_at_the_saddle": "C–O 1.71 Å", "log10_prefactor": 12.4}, {"step": "CO2* → CO2(g)", "times": "6", "rev-vdW-DF2": [0.3, 0.3, 13.0, 13.1, 13.1], "r²SCAN+rVV10": [0.59, 0.59, 10.5, 11.6, 12.3], "optB88-vdW": [0.24, 0.24, 13.0, 13.1, 13.1], "RPBE": [-0.64, 0.0, 13.0, 13.1, 13.1], "log10_prefactor": 15.7}, {"step": "CH* + O* → HCO*", "rev-vdW-DF2": [0.26, 0.91, 2.9, 4.6, 5.8], "r²SCAN+rVV10": [0.32, 1.0, 1.9, 3.8, 5.1], "optB88-vdW": [0.23, 0.84, 3.7, 5.2, 6.3], "RPBE": [0.28, 0.93, 2.7, 4.4, 5.7], "bonds_at_the_saddle": "C–O 1.99 Å", "log10_prefactor": 12.6}, {"step": "HCO* + O* → HCOO*", "times": "2", "rev-vdW-DF2": [-0.08, 0.63, 6.0, 7.2, 8.1], "r²SCAN+rVV10": [-0.02, 0.71, 5.1, 6.4, 7.4], "optB88-vdW": [-0.15, 0.6, 6.3, 7.5, 8.3], "RPBE": [-0.38, 0.58, 6.5, 7.6, 8.4], "bonds_at_the_saddle": "O–C 1.85 Å", "log10_prefactor": 12.7}, {"step": "HCOO* → CO2* + H*", "times": "2", "rev-vdW-DF2": [0.07, 0.82, 4.9, 6.1, 7.1], "r²SCAN+rVV10": [-0.09, 0.73, 5.8, 7.0, 7.8], "optB88-vdW": [0.2, 0.94, 3.6, 5.1, 6.2], "RPBE": [0.33, 1.07, 2.3, 4.0, 5.2], "bonds_at_the_saddle": "C–H 1.28 Å", "log10_prefactor": 13.4}, {"step": "H* + O* → OH*", "times": "6", "rev-vdW-DF2": [-0.02, 0.82, 5.0, 6.5, 7.5], "r²SCAN+rVV10": [-0.02, 0.93, 3.8, 5.5, 6.7], "optB88-vdW": [-0.04, 0.86, 4.6, 6.1, 7.2], "RPBE": [-0.07, 0.84, 4.8, 6.2, 7.3], "bonds_at_the_saddle": "O–H 1.40 Å", "log10_prefactor": 13.6}, {"step": "2 OH* → H2O* + O*", "times": "3", "rev-vdW-DF2": [0.47, 0.47, 9.8, 10.8, 11.4], "r²SCAN+rVV10": [0.59, 0.59, 8.5, 9.7, 10.6], "optB88-vdW": [0.47, 0.47, 9.8, 10.8, 11.3], "RPBE": [0.35, 0.35, 10.9, 11.2, 11.5], "bonds_at_the_saddle": "O–H 1.22 Å, H–O 1.22 Å", "log10_prefactor": 14.9}, {"step": "H2O* → H2O(g)", "times": "3", "rev-vdW-DF2": [0.56, 0.56, 9.5, 10.3, 10.9], "r²SCAN+rVV10": [0.72, 0.72, 7.8, 9.0, 9.7], "optB88-vdW": [0.56, 0.56, 9.5, 10.3, 10.9], "RPBE": [0.14, 0.14, 13.0, 13.1, 13.1], "log10_prefactor": 15.3}]}, {"dose": "H2", "sum": "3/2 H2(g) + 3/2 O* → 3/2 H2O(g)", "steps": [{"step": "H2(g) → H2*", "times": "3/2", "rev-vdW-DF2": [-0.05, 0.0, 5.8, 5.7, 5.7], "r²SCAN+rVV10": [-0.07, 0.0, 5.8, 5.7, 5.7], "optB88-vdW": [-0.06, 0.0, 5.8, 5.7, 5.7], "RPBE": [0.03, 0.03, 5.8, 5.7, 5.7]}, {"step": "H2* → 2 H*, with no saddle by assumption", "times": "3/2", "note": "Many starts of H2* fell apart as they relaxed on the learned potential PET-MAD, so the simulation lets it split and rejoin with no saddle, beside any path that has one. DFT didn't test that.", "reaction_energy_eV": {"rev-vdW-DF2": -1.24, "r²SCAN+rVV10": -1.51, "optB88-vdW": -1.13, "RPBE": -1.04}}, {"step": "H* + O* → OH*", "times": "3", "values": "as above"}, {"step": "2 OH* → H2O* + O*", "times": "3/2", "values": "as above"}, {"step": "H2O* → H2O(g)", "times": "3/2", "values": "as above"}]}]}, "competing_reactions": {"fastest_steps_of_each_reactant_and_ligand": {"Ir(MeCp)(chd)*": [{"step": "Ir(MeCp)(chd)* → Ir(cyclo[CH2CHCHCHCHCH])(MeCp)* + H*", "values": "as above"}, {"step": "Ir(MeCp)(chd)* + O* → Ir(cyclo[CH2CHCHCHCHCH])(MeCp)* + OH*", "note": "Its top is the highest of several saddles.", "rev-vdW-DF2": [-1.25, 0.64, 7.4, 8.3, 8.9], "r²SCAN+rVV10": [-1.53, 0.57, 8.2, 8.9, 9.4], "optB88-vdW": [-1.11, 0.74, 6.4, 7.4, 8.2], "RPBE": [-0.58, 1.13, 2.3, 4.0, 5.3], "bonds_at_the_saddle": "C–H 1.34 Å, H–O 1.28 Å", "log10_prefactor": 13.9}, {"step": "Ir(MeCp)(chd)* → Ir(chd)* + (MeCp)*", "rev-vdW-DF2": [-1.13, 0.67, 6.4, 7.7, 8.5], "r²SCAN+rVV10": [-1.21, 0.65, 6.6, 7.8, 8.7], "optB88-vdW": [-1.16, 0.59, 7.3, 8.4, 9.2], "RPBE": [-1.43, 0.43, 8.9, 9.7, 10.3], "bonds_at_the_saddle": "Ir–C 3.27 Å", "log10_prefactor": 13.5}, {"step": "Ir(MeCp)(chd)* → Ir(MeCp)(chd)(g)", "rev-vdW-DF2": [4.62, 4.62, -29.2, -20.7, -14.7], "r²SCAN+rVV10": [5.21, 5.21, -35.6, -26.0, -19.2], "optB88-vdW": [4.53, 4.53, -28.2, -19.9, -14.1], "RPBE": [1.92, 1.92, -0.5, 3.0, 5.4], "log10_prefactor": 19.9}], "H2*": [{"step": "H2* → 2 H*, with no saddle by assumption", "values": "as above"}, {"step": "H2* → H2(g)", "values": "as above"}], "(MeCp)*": [{"step": "(MeCp)* → cyclo[C(CH2)CHCHCHCH]* + H*", "rev-vdW-DF2": [-0.45, 0.55, 7.6, 8.5, 9.1], "r²SCAN+rVV10": [-0.57, 0.52, 8.0, 8.8, 9.3], "optB88-vdW": [-0.39, 0.62, 6.8, 7.8, 8.5], "RPBE": [-0.3, 0.67, 6.3, 7.4, 8.2], "bonds_at_the_saddle": "C–H 1.31 Å", "log10_prefactor": 13.3}, {"step": "(MeCp)* + O* → cyclo[C(CH2)CHCHCHCH]* + OH*", "rev-vdW-DF2": [-0.47, 0.67, 6.1, 7.1, 7.9], "r²SCAN+rVV10": [-0.59, 0.71, 5.7, 6.8, 7.6], "optB88-vdW": [-0.43, 0.68, 6.0, 7.0, 7.8], "RPBE": [-0.37, 0.72, 5.6, 6.8, 7.5], "bonds_at_the_saddle": "C–H 1.35 Å, H–O 1.20 Å", "log10_prefactor": 13.1}], "chd*": [{"step": "chd* → cyclo[CH2CHCHCHCHCH]* + H*", "rev-vdW-DF2": [-0.93, 0.12, 12.5, 12.6, 12.6], "r²SCAN+rVV10": [-1.1, 0.04, 13.0, 13.1, 13.1], "optB88-vdW": [-0.86, 0.19, 11.8, 12.0, 12.1], "RPBE": [-0.76, 0.24, 11.3, 11.6, 11.8], "bonds_at_the_saddle": "C–H 1.39 Å", "log10_prefactor": 13.7}, {"step": "chd* → chd(g)", "rev-vdW-DF2": [2.98, 2.98, -13.1, -7.6, -3.8], "r²SCAN+rVV10": [3.4, 3.4, -17.4, -11.2, -6.8], "optB88-vdW": [2.84, 2.84, -11.6, -6.3, -2.7], "RPBE": [1.36, 1.36, 4.2, 6.7, 8.4], "log10_prefactor": 18.7}]}, "the_precursor_alone": {"about": "One dose and purge of the precursor on the clean face at 400 °C, in rev-vdW-DF2's simulation.", "gases_given_off_less_taken_up_per_nm2": {"H2(g)": 11, "Ir(MeCp)(chd)(g)": -2.8, "C6H6(g)": 2.7, "cyclo[C(CH2)CHCHCHCH](g)": 0.07}, "left_on_each_nm2": {"CCHCC*": 3.9, "CCCHCHCC*": 0.22}, "one_of_its_routes": "Ir(MeCp)(chd)(g) → Ir(s) + C6H6(g) + 3/2 CCHCC* + 15/4 H2(g)", "steps": [{"step": "Ir(MeCp)(chd)(g) → Ir(MeCp)(chd)*", "values": "as above"}, {"step": "Ir(MeCp)(chd)* → Ir(cyclo[CH2CHCHCHCHCH])(MeCp)* + H*", "values": "as above"}, {"step": "Ir(cyclo[CH2CHCHCHCHCH])(MeCp)* → Ir(MeCp)* + cyclo[CH2CHCHCHCHCH]*", "values": "as above"}, {"step": "Ir(MeCp)* → Ir(cyclo[C(CH2)CHCHCHCH])* + H*", "values": "as above"}, {"step": "Ir(cyclo[C(CH2)CHCHCHCH])* → Ir* + cyclo[C(CH2)CHCHCHCH]*", "values": "as above"}, {"step": "cyclo[CH2CHCHCHCHCH]* → C6H6* + H*", "values": "as above"}, {"step": "cyclo[C(CH2)CHCHCHCH]* → cyclo[C(CH)CHCHCHCH]* + H*", "rev-vdW-DF2": [0.1, 0.78, 6.2, 7.4, 8.2], "r²SCAN+rVV10": [0.04, 0.77, 6.3, 7.4, 8.3], "optB88-vdW": [0.23, 0.91, 4.8, 6.2, 7.2], "RPBE": [0.24, 0.91, 4.8, 6.2, 7.2], "bonds_at_the_saddle": "C–H 1.53 Å", "log10_prefactor": 14.2}, {"step": "C6H6* → C6H6(g)", "values": "as above"}, {"step": "cyclo[C(CH)CHCHCHCH]* → CHCHCHCHCCH*", "rev-vdW-DF2": [-0.37, 0.8, 5.0, 6.4, 7.4], "r²SCAN+rVV10": [-0.49, 0.8, 5.0, 6.5, 7.5], "optB88-vdW": [-0.37, 0.82, 4.7, 6.2, 7.3], "RPBE": [-0.37, 0.81, 4.9, 6.3, 7.4], "bonds_at_the_saddle": "C–C 1.97 Å", "log10_prefactor": 13.5}, {"step": "CHCHCHCHCCH* → CHCHCCHCCH* + H*", "rev-vdW-DF2": [-0.09, 0.67, 7.7, 8.7, 9.4], "r²SCAN+rVV10": [-0.19, 0.64, 8.1, 9.0, 9.7], "optB88-vdW": [-0.01, 0.78, 6.6, 7.8, 8.7], "RPBE": [-0.01, 0.75, 6.9, 8.0, 8.8], "bonds_at_the_saddle": "C–H 1.39 Å", "log10_prefactor": 14.6}, {"step": "CHCHCCHCCH* → CHCHCCHCC* + H*", "rev-vdW-DF2": [0.18, 0.94, 4.5, 6.1, 7.2], "r²SCAN+rVV10": [0.07, 0.92, 4.7, 6.2, 7.3], "optB88-vdW": [0.25, 1.0, 3.9, 5.5, 6.7], "RPBE": [0.23, 0.98, 4.1, 5.7, 6.9], "bonds_at_the_saddle": "C–H 1.48 Å", "log10_prefactor": 14.3}, {"step": "CHCHCCHCC* → CCHCC* + C2H2*", "rev-vdW-DF2": [0.06, 1.3, -0.1, 2.2, 3.9], "r²SCAN+rVV10": [0.03, 1.33, -0.4, 2.0, 3.6], "optB88-vdW": [0.06, 1.31, -0.2, 2.1, 3.8], "RPBE": [0.02, 1.31, -0.2, 2.1, 3.8], "bonds_at_the_saddle": "C–C 2.07 Å", "log10_prefactor": 13.6}, {"step": "C2H2* → CHC* + H*", "rev-vdW-DF2": [0.21, 0.94, 4.5, 6.1, 7.2], "r²SCAN+rVV10": [0.11, 0.92, 4.7, 6.2, 7.3], "optB88-vdW": [0.27, 1.0, 3.9, 5.6, 6.8], "RPBE": [0.26, 0.98, 4.1, 5.7, 6.9], "bonds_at_the_saddle": "C–H 1.47 Å", "log10_prefactor": 14.3}, {"step": "CHC* → C2* + H*", "times": "1/2", "rev-vdW-DF2": [0.73, 1.34, 0.0, 2.3, 3.9], "r²SCAN+rVV10": [0.7, 1.37, -0.4, 2.0, 3.7], "optB88-vdW": [0.73, 1.35, -0.1, 2.2, 3.9], "RPBE": [0.8, 1.4, -0.7, 1.7, 3.4], "bonds_at_the_saddle": "C–H 1.58 Å", "log10_prefactor": 14.1}, {"step": "CHC* + C2* → CCHCC*", "times": "1/2", "rev-vdW-DF2": [-0.15, 1.32, -1.1, 1.3, 3.0], "r²SCAN+rVV10": [-0.13, 1.36, -1.7, 0.9, 2.7], "optB88-vdW": [-0.12, 1.32, -1.2, 1.3, 3.0], "RPBE": [-0.13, 1.35, -1.6, 1.0, 2.8], "bonds_at_the_saddle": "C–C 2.11 Å", "log10_prefactor": 12.9}, {"step": "2 H* → H2*, with no saddle by assumption", "times": "15/4", "values": "as above"}, {"step": "H2* → H2(g)", "times": "15/4", "values": "as above"}, {"step": "Ir* → Ir(s)", "values": "as above"}]}, "by_thermodynamics": {"about": "Each reactant's most favourable overall reaction by itself or with the film, whatever its rate, among the calculated solids and this network's gases, by rev-vdW-DF2's free energy at 300 °C.", "Ir(MeCp)(chd)": {"reaction": "Ir(MeCp)(chd)(g) → Ir(s) + 33/4 C(s) + 15/4 CH4(g)", "electronic energy, and free energy at 200, 300 and 400 °C with each gas at 1 bar, in eV": {"rev-vdW-DF2": [-5.45, -7.22, -7.55, -7.87], "r²SCAN+rVV10": [-5.63, -7.41, -7.73, -8.05], "optB88-vdW": [-5.64, -7.41, -7.74, -8.06], "RPBE": [-4.45, -6.23, -6.56, -6.87]}, "agreement": "The functionals agree on the sign at 300 °C, where they differ by up to 1.18 eV, or 16% of its mean size."}, "O3": {"reaction": "3/2 Ir(s) + O3(g) → 3/2 IrO2(s)", "electronic energy, and free energy at 200, 300 and 400 °C with each gas at 1 bar, in eV": {"rev-vdW-DF2": [-5.52, -4.38, -4.16, -3.93], "r²SCAN+rVV10": [-6.27, -5.12, -4.9, -4.68], "optB88-vdW": [-5.96, -4.81, -4.59, -4.37], "RPBE": [-4.19, -3.04, -2.82, -2.6]}, "agreement": "The functionals agree on the sign at 300 °C, where they differ by up to 2.08 eV, or 51% of its mean size."}, "H2": "none"}, "decomposition_in_the_gas": {"method": "Single points in Gaussian bases in our DFT code, on PBE0-D3(BJ) structures, for the single steps that a search with the learned potential OrbMol-v2 found likeliest. Saddles have transition-state theory's rates, and bonds that break without one a ceiling, from rejoining at every collision. The rates are for 10 Pa of the vapour in 100 Pa of N2, and are forward ones alone, so less is lost where the products rejoin. Surfaces, chains and routes of several steps aren't counted, and can be far faster. Against 5 measured rates of silanes' and aluminium alkyls' eliminations at high pressure, the rates were off by a mean factor of 18.1 in ωB97M-V, 19.8 in PBE0-D3(BJ) and 86.0 in r²SCAN-D4. As free-energy barriers, in ωB97M-V, 8 differences between them of over 0.2 eV (0.68 on average) were 29% off, and 100% had the right sign. So ωB97M-V missed our pass mark (tenfold, with differences under 50% off and 85% right in sign). No transition metal's rate was checked, nor the slowing at low pressure. These rates aren't in the simulation.", "Ir(MeCp)(chd)": {"fastest_at_400_°C": "Ir(MeCp)(chd) → IrH(chd) + cyclo[C(CH2)CHCHCHCH]", "doubts": ["A cyclic diene can pass its hydrogens to the metal and on to another ligand, or lose them as H2, in several steps, which the total lacks."], "log10 of a ceiling on the calculated channels' forward rate per second at 200, 300 and 400 °C": {"ωB97M-V": [-22.2, -14.9, -9.7], "PBE0-D3(BJ)": [-22.1, -14.8, -9.7], "r²SCAN-D4": [-19.7, -12.8, -7.9], "ωB97M(2)": [-24.3, -16.7, -11.3], "CCSD(T)": [-21.0, -13.8, -8.8]}}, "O3": {"fastest_at_400_°C": "O3 → O2 + O", "log10 of a ceiling on the calculated channels' forward rate per second at 200, 300 and 400 °C": {"ωB97M-V": [0.5, 1.8, 2.7], "PBE0-D3(BJ)": [0.5, 1.8, 2.7], "r²SCAN-D4": [-1.4, 0.2, 1.4], "ωB97M(2)": [0.3, 1.6, 2.5], "CCSD(T)": [-1.6, 0.1, 1.3]}}, "H2": {"fastest_at_400_°C": "H2 → 2 H", "log10 of a ceiling on the calculated channels' forward rate per second at 200, 300 and 400 °C": {"ωB97M-V": [-39.8, -31.6, -25.8], "PBE0-D3(BJ)": [-38.0, -30.1, -24.5], "r²SCAN-D4": [-39.4, -31.3, -25.6], "ωB97M(2)": [-39.8, -31.6, -25.8], "CCSD(T)": [-40.2, -31.9, -26.1]}}}}, "simulated_growth": {"about": "Simulated every 25 °C. Growth is the metal's atoms a nm² in the last cycle, and counts from 0.15. It's unlimited, as in chemical vapour deposition, if it's over 30 or if a dose of the precursor by itself still deposits over a quarter as much after 200 to 1,900 s of it, on the shared steps, which lack any traps or routes that this cycle's add. That deposit may then still be changing, by tenfold or more. What one reactant deposits otherwise is named at about that share, and etching is a net loss of the metal. Such rates assume an endless supply of gas. Self-limited growth needn't be saturated, since the cycle may clear the residues that stop a reactant by itself. A window is where growth is self-limited, the metal's share of the deposit is within 9 at.% of the film's, the precursor doesn't go on depositing with its residues, and no foreign solid is named. One is named only if it's favoured at the end of every dose (in unlimited growth, of the precursor's), among the elements and the incomplete set of compounds, nearly all binary, that were calculated. The face also has to hold over one atom a nm² of each of its foreign elements, even if only in whole ligands, so a solid may be favoured within a window too. Of several, the one that gains most for each of its atoms is named, though another may be more stable. All four functionals put every checked deposition from a halide, a carbonyl or RuO4 too far uphill, by about half of its enthalpy's mean size, so a lack of growth, or etching, may be false even where they agree.", "doubt": "As the precursor lands, a ligand already lets go of much of its hold on the metal, so its binding includes that, and its first barriers aren't those of the whole molecule. Whether a search finds such a form is partly chance, and can make similar precursors' binding differ by over 2 eV. The precursor's carbon has no sink in the model's main runs, so any that stays shuts the face, and limits the growth by assumption. A lack of deposition by the precursor alone, or a window's upper end, is therefore no sign that it's stable. In the other limit, if its carbon can also become graphite with no barrier, which may be too easy, the precursor alone first goes on depositing at 325 °C in rev-vdW-DF2. Only bare C atoms and chains become graphite, so any other fragments can jam the face, and delay that by over 100 K. IrO2 or IrO3 leaves as fast as its vapour pressure in the model allows at 325 to 650 °C in rev-vdW-DF2; 500 to 650 °C in r²SCAN+rVV10; 350 to 650 °C in optB88-vdW. That rate is an upper bound, and the pressure can be several powers of ten off, so any etching, onset or end of growth there is unsure. Up to 400 °C the film is etched as IrO3 in only some functionals (400 °C in rev-vdW-DF2; 50 to 400 °C in RPBE), so that may be their error. At 50 °C that gas's vapour pressure is about 1e-21 Pa in rev-vdW-DF2, 1e-30 Pa in r²SCAN+rVV10, 1e-22 Pa in optB88-vdW and 1e2 Pa in RPBE.", "rev-vdW-DF2": {"outcomes": {"50 to 100 °C": "no growth of Ir", "125 to 375 °C": "self-limited growth", "400 to 650 °C": "etching"}, "°C": [100, 150, 200, 250, 300, 350, 400], "Ir in a cycle": [0.0072, 1.7, 1.2, 2.0, 2.9, 2.6, -3.9], "Ir from the precursor alone, with no sink for its carbon": [0, 0, 0.018, 0, 0, 0, 0], "Ir from the precursor alone, if its residues can form solids, and its carbon graphite, with no barrier": [0, 0, 0.028, 0, 0.027, 4.4, 5.9], "still_changing_in_the_last_cycle": "50 °C", "earlier_cycles_that_did_grow_where_the_last_doesn't,_if_ten_or_more": {"50 °C": 34}, "C left in broken ligands by its first dose": [4.0, 4.1, 7.0, 14, 17, 17, 17], "at_100_°C_where_the_cycles_give_no_growth": {"left_on_each_nm2": {"H*": 12, "CHCHCCHCCH*": 2.3, "CHCCHCCH*": 0.65, "CHCHCCHCC*": 0.42}, "most_limiting_step": "(MeCp)* + H* → MeCpH*, in the dose and purge of H2. Its barrier on the bare face is 1.05 eV. Made ten times faster both ways, it raises the growth a few cycles later from 0.0072 to 0.03, the most of 23 tried that pile up no residue. Over the last 20 of 200 more cycles the mean growth is 0.03 with that haste, and 0.0072 without."}}, "r²SCAN+rVV10": {"outcomes": {"50 to 150 °C": "no growth of Ir", "175 to 550 °C": "self-limited growth", "575 °C": "no growth of Ir", "600 to 650 °C": "etching"}, "°C": [100, 150, 200, 250, 300, 350, 400], "Ir in a cycle": [0, 0.049, 2.7, 2.2, 2.9, 2.9, 2.9], "Ir from the precursor alone, with no sink for its carbon": [0, 0, 0.017, 0, 0, 0, 0], "Ir from the precursor alone, if its residues can form solids, and its carbon graphite, with no barrier": [0, 0, 0.021, 0, 0, 4.1, 4.6], "earlier_cycles_that_did_grow_where_the_last_doesn't,_if_ten_or_more": {"75 °C": 26, "100 °C": 11}, "C left in broken ligands by its first dose": [7.3, 5.0, 4.5, 9.2, 17, 17, 17], "at_150_°C_where_the_cycles_give_no_growth": {"left_on_each_nm2": {"H*": 13, "CHCCHCCH*": 1.4, "CHCHCCHCC*": 1.2, "CHCHCCHCCH*": 0.54}, "most_limiting_step": "None was confirmed. Making (MeCp)* + H* → MeCpH* ten times faster both ways raises the growth a few cycles later from 0.048 to 0.073, the most of 27 tried that pile up no residue, but that gain fades. Over the last 20 of 200 more cycles the mean growth is 0.054 with that haste, and 0.04 without. No other step was followed so long."}}, "optB88-vdW": {"outcomes": {"50 °C": "self-limited growth", "75 to 100 °C": "no growth of Ir", "125 to 400 °C": "self-limited growth", "425 to 650 °C": "etching"}, "°C": [100, 150, 200, 250, 300, 350, 400], "Ir in a cycle": [0.14, 0.28, 2.5, 3.2, 5.7, 4.6, 2.1], "Ir from the precursor alone, with no sink for its carbon": [0, 0, 0.018, 0, 0, 0, 0], "Ir from the precursor alone, if its residues can form solids, and its carbon graphite, with no barrier": [0, 0, 0.026, 0.028, 7.0, 6.9, 12], "still_changing_in_the_last_cycle": "50 to 75 and 150 °C", "earlier_cycles_that_did_grow_where_the_last_doesn't,_if_ten_or_more": {"75 °C": 58, "100 °C": 43}, "C left in broken ligands by its first dose": [0.49, 1.3, 2.1, 15, 17, 17, 17]}, "RPBE": {"outcomes": {"50 to 650 °C": "etching"}, "°C": [100, 150, 200, 250, 300, 350, 400], "Ir in a cycle": [-1500, -16000000, -15000000, -14000000, -12000000, -11000000, -10000000], "Ir from the precursor alone, with no sink for its carbon": [0, 0, 0.014, 0.011, 0, 0, 0], "Ir from the precursor alone, if its residues can form solids, and its carbon graphite, with no barrier": [0, 0, 0.021, 0.091, 2.8, 10, 84], "C left in broken ligands by its first dose": [8.3, 8.3, 8.2, 7.9, 9.0, 9.5, 8.4]}, "rev-vdW-DF2, if every adsorbate crowds every other": {"50 °C": "self-limited growth", "75 to 100 °C": "no growth of Ir", "125 °C": "no growth of Ir, with solid C favoured", "150 to 375 °C": "self-limited growth", "400 to 650 °C": "etching"}}, "one_simulated_cycle": {"about": "Cycle 12 of rev-vdW-DF2's simulation at 250 °C, on each nm². Only the largest amounts are given.", "doses": [{"dose": "Ir(MeCp)(chd)", "gases_given_off_less_taken_up": {"H2(g)": 4.4, "Ir(MeCp)(chd)(g)": -2.0, "C6H6(g)": 2.0, "cyclo[C(CH2)CHCHCHCH](g)": 0.099}, "left_after_its_purge": {"C*": 1.4, "Ir(cyclo[C(CH2)CHCHCHCH])*": 1.1, "CCHCC*": 0.39, "CHCHCCHCC*": 0.23, "CHCCHC*": 0.22, "CHC*": 0.13}}, {"dose": "O3", "gases_given_off_less_taken_up": {"O2(g)": 25000000, "O3(g)": -17000000, "CO2(g)": 11, "H2O(g)": 3.5}, "left_after_its_purge": {"O*": 11, "IrO*": 0.29, "Ir(cyclo[C(CH2)CHCHCHCH])*": 0.29}}, {"dose": "H2", "gases_given_off_less_taken_up": {"H2O(g)": 11, "H2(g)": -10}, "left_after_its_purge": {"C*": 1.3, "Ir(cyclo[C(CH2)CHCHCHCH])*": 0.077}}]}, "simulated_window_up_to_400_°C": {"rev-vdW-DF2": "125 to 375 °C", "r²SCAN+rVV10": "175 to 400 °C", "optB88-vdW": "50 and 125 to 400 °C", "RPBE": "none", "agreement": "The functionals disagree on whether there is one.", "rev-vdW-DF2, if every adsorbate crowds every other": "50 and 150 to 375 °C", "rev-vdW-DF2, if the steps whose tops weren't found have no barrier": "125 to 375 °C", "what the precursor's own deposition leaves of each window if its carbon can also become graphite with no barrier": {"rev-vdW-DF2": "125 to 300 °C", "r²SCAN+rVV10": "175 to 300 °C", "optB88-vdW": "50 and 125 to 275 °C"}, "caveat": "Within rev-vdW-DF2's window, a long dose of the precursor by itself favours solid C. It might go on decomposing on that solid, which the model can't show, so a real window may end far lower.", "solids_within_a_cycle": "At 250 °C rev-vdW-DF2 favours solid C after Ir(MeCp)(chd), by 0.97 eV an atom; and IrO2 after O3, by 0.47 eV an atom. The model keeps such atoms on top, for another dose to remove, so a real film may be less pure, or that solid."}}